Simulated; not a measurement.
{"formula": "PbCO3", "space_group": "Pnma", "property": "lattice thermal conductivity", "of": {"temperature_K": 300}, "method": {"name": "the phonons' Boltzmann equation with three-phonon, four-phonon and isotope scattering, and wave-like tunnelling between branches, on forces from r²SCAN", "program": "The DFT code, phono3py 4.13 and FourPhonon 1.3, with our own scripts for the force constants", "known_error": "In our tests near 300 K, some in PBEsol, crystals that were too anharmonic for this method or had imaginary modes came out at 0.3 to 4 times the measured value."}, "notes": ["Wavevectors q are in the reciprocal axes of the conventional cell.", "The vibrations are calculated without spin–orbit coupling, which can shift them with such heavy atoms.", "The remaining notes are on the crystal's structure and ground state.", "The gap in r²SCAN is typically 20 to 30% too narrow, by our tests.", "With spin–orbit coupling a gap in r²SCAN is usually too narrow, so it needn't be nearer the real one than the gap without."], "caution": "Some of these results are doubtful; see the notes after them.", "values": {"conductivity_W_per_m_K": null}, "structure": {"cell": {"a": 6.094, "b": 5.189, "c": 8.529}, "sites": [["Pb", "4c", 0.2459, 0.25, 0.0831], ["C", "4c", 0.0886, 0.25, 0.7397], ["O", "4c", 0.097, 0.25, 0.5888], ["O", "8d", 0.0906, 0.0351, 0.8155]], "relaxed_in": "r²SCAN", "starting_structure": "a calculated one from the Materials Project"}, "ground_state": {"method": "r²SCAN", "program": "dft", "energy_above_hull_meV_per_atom": 0, "magnetic_order": "none"}, "notes_on_the_results": {"notes": ["The conductivity isn't settled, since at 300 K the calculated widths of its phonons are on average 17.3% of their frequencies, counting none as over 100%, and we trust this perturbation theory only up to 8%. Without four-phonon scattering, whose calculated rates are unsure once they are so high, the mean width would be 9.7%. The fitted force constants give no imaginary phonon.", "The solution itself came to 0.84 W/(m K), as a mean over directions. That and the figures below may be far off, and count as no values. In our tests, crystals that were too anharmonic mostly came out at 0.4 to 0.9 times their measured conductivities, but CuI at 4 times. The force constants were fitted to the forces in 70 randomly displaced supercells, with Born charges found by perturbation theory with r²SCAN.", "By direction, the solution came to 0.66 W/(m K) along a, 0.91 along b and 0.94 along c.", "The heat capacity is 2.07 MJ/(m³ K). In displacements as large as classical thermal motion's, the cubic forces are 13% of the harmonic ones. The strongest bonds set that figure, which says little of a loosely held atom. Over all the modes, most of which carry little heat, the phonons' widths are on average 17.3% of their frequencies, and would be 9.7% without four-phonon scattering. Four-phonon collisions make 32% of the scattering of those that carry the heat.", "Half of the heat is carried by phonons below 35 cm⁻¹, and nine tenths below 175, in a spectrum that reaches 1494 and whose widest gap runs from 255 to 665. Half is carried by free paths of over 3.5 nm, in modes that hold 1.4% of the heat capacity. Half is carried by phonons that are faster than 1.5 km/s, and half by those that live longer than 2.9 ps. These medians follow whichever modes still carry the heat, so more scattering can raise them.", "By frequency, in steps of 100 cm⁻¹ from zero, the shares of the heat are 82, 10, 1, 0, 0, 0 and 6%, with 2% above 700. By branch, counted from the lowest at each wavevector, the first 6 carry 22, 25, 11, 4, 3 and 1%, and the other 54 together 34%.", "These are the 8 modes with the largest shares of the heat on this mesh of 315 wavevectors, each with its number of equivalent wavevectors, its frequency, speed and lifetime, and their joint share: branch 3 at q = (0, 0, 1/5), ×2, 32 cm⁻¹, 4.0 km/s, 4.5 ps, 3.1%; branch 3 at q = (0, 1/9, 0), ×2, 32 cm⁻¹, 4.2 km/s, 4.3 ps, 2.9%; branch 2 at q = (1/7, 0, 0), ×2, 15 cm⁻¹, 1.9 km/s, 16 ps, 2.6%; branch 2 at q = (1/7, 1/9, 0), ×4, 20 cm⁻¹, 1.7 km/s, 13 ps, 2.6%; branch 1 at q = (1/7, 1/9, 0), ×4, 20 cm⁻¹, 1.9 km/s, 10 ps, 2.5%; branch 2 at q = (0, 1/9, 0), ×2, 13 cm⁻¹, 1.9 km/s, 19 ps, 2.5%; branch 1 at q = (1/7, 0, 1/5), ×4, 18 cm⁻¹, 1.5 km/s, 15 ps, 2.5%; branch 1 at q = (1/7, 0, 0), ×2, 12 cm⁻¹, 1.6 km/s, 22 ps, 2.5%. The modes nearest Γ also stand for the longer waves that the mesh misses, so their shares, and those of the lowest frequencies, depend on the mesh. The four-phonon rates are sampled at random, so the lifetime and share of a mode that is scattered mostly that way can be far off.", "It would be 29% higher without four-phonon scattering, 1% higher with one isotope of each element, and the same by relaxation times. Tunnelling between modes gives 48% of it, or 0.40 W/(m K), which is left out of the shares of the heat above. Our own correction for the longest sound waves, which phono3py's mesh samples poorly, gives 8% of the conductivity. In grains of 100 nm, whose walls scatter every phonon, it is 0.80 W/(m K), or 95% as much. That includes 0.40 W/(m K) of tunnelling, which was calculated again with the walls' scattering added to the modes' widths. Of the heat in those grains, tunnelling aside, half is carried below 39 cm⁻¹ and nine tenths below 192, and the lowest three branches carry 54%. With tunnelling, the conductivity within such a grain is 0.61 W/(m K) along a, 0.87 along b and 0.90 along c. Tunnelling isn't calculated again for the mean values without four-phonon scattering and with one isotope of each element, but is held at 0.40 W/(m K).", "By the fitted force constants, the lowest optical mode at Γ is 31 cm⁻¹, moving the atoms mostly along b, with 91% of its kinetic energy on Pb; and the lowest mode of the waves that double the cell, at q = (0, 0, 1/2), is 30 cm⁻¹, moving the atoms mostly along b, with 90% of its kinetic energy on Pb. Under 40 cm⁻¹ the fit can be off by tens of cm⁻¹, and can hide a weak instability. A mode can be low because its atoms are heavy, so these shares needn't show which atom is held most loosely.", "At 300 K its phonons are strongly damped. Heat then also shifts their frequencies, which is left out, and can change the value by a third or more. The widths and the four-phonon share may be too high, and the conductivity too low, since the crystal has stiff bonds, with phonons up to 1494 cm⁻¹, and where such bonds swing, as in a molecular ion, this method can overstate four-phonon scattering.", "A separate calculation of its harmonic spectrum, by frozen waves, found no imaginary mode at its own wavevectors.", "The remaining notes are on the crystal's structure and ground state.", "The crystal's relaxation began in space group P2_1/c with 20 atoms in the primitive cell, and ended within 0.03 Å of the higher symmetry of space group Pnma."]}, "run_times": {"this_property": ["Drawing of randomly displaced supercells: 2 s on 4 vCPUs (Intel Xeon).", "r²SCAN single point, 60 runs: from 7 s (100 atoms, 2 k-points) to 18 s (100 atoms, 6 k-points) on 16 vCPUs (AMD EPYC), summing to 11 min.", "r²SCAN single point, 14 runs: from 16 s to 21 s (both of those: 60 atoms, 4 k-points) on 4 vCPUs (AMD EPYC), summing to 4.3 min.", "r²SCAN DFPT permittivity and Born charges with their ground state (20 atoms, 36 k-points, further k-points of its own for the field's response): 16 s on 16 vCPUs (Intel Xeon).", "phono3py and FourPhonon, phonon Boltzmann transport with three-phonon scattering and randomly sampled four-phonon processes, after a fit of force constants to given forces (20 atoms, 315 three-phonon q-points): 4.2 min on 16 vCPUs (Intel Xeon).", "Together these used 4.5 vCPU-hours."]}}